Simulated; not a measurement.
{"fragment": "CH2C(CH2)CH2O", "formula": "C4H6O", "face": "Ru(0001)", "about": "Part of a network of reactions for the thermal atomic layer deposition of Ru on itself. The slab was cut from the crystal at rev-vdW-DF2's lattice (a = 2.711, c = 4.276 Å), and is 6.4 Å thick, with its lowest 50% of atoms held. In rev-vdW-DF2's tests of this slab with Cl, CO and an adatom, a finer k-mesh than the energies' moved an energy of adsorption by up to 0.01 eV (0.5%), a wider cell (where the site was the same) by 0.01 eV (0.6%), and more held layers by 0.07 eV (3.3%), where the percentages are of those energies' mean size.", "method": "Plane-wave PAW DFT. rev-vdW-DF2 made the structures and vibrations, from starts that learned potentials proposed, and r²SCAN+rVV10, optB88-vdW and RPBE are single points on those structures. optB88-vdW is close kin to rev-vdW-DF2, so their agreement shows little, and RPBE has no dispersion, so it binds large fragments too weakly. A star marks what is adsorbed. Each fragment is alone in its cell on a clean face, where a film that grows is crowded and rough. Energies are electronic, with no zero-point energy unless they say so. The slab is Ru64, with its lowest 32 atoms held, in a cell of 1.02 nm² by 22.5 Å, with a dipole correction. Its k-mesh is 2×2 shifted for structures and 3×3 shifted for energies, which are extrapolated from a Gaussian smearing of 0.2 eV. Each energy had a search for lower electronic states. rev-vdW-DF2's also tested for a magnet, and the other methods have spin only where it found one. Free molecules and solids were relaxed in rev-vdW-DF2 too, in cells and meshes of their own, and each method has one cutoff for them and the slab. Atoms count as bonded within 1.22 times the sum of their covalent radii plus 0.1 Å, and hollows of different stacking aren't told apart. Wavenumbers are with the slab held still, so by the reduced mass the stretch of a bond to one of its atoms is too low, by up to about half where that atom is much the lighter.", "search": "The learned potential PET-MAD relaxed 64 starts, which were made by docking it at random sites. It then tried 32 changes to the lowest. Another learned potential relaxed 96 more starts. DFT relaxed 5 of the proposed structures.", "known_errors": ["Against 9 binding energies of H, O and small molecules on Ru, Rh and Ir, derived from measurements, the mean absolute error was 0.33 eV (29% of the mean size) in rev-vdW-DF2, 0.49 (43%) in r²SCAN+rVV10, 0.33 (29%) in optB88-vdW and 0.29 (25%) in RPBE. In rev-vdW-DF2, all of them were too strong. RPBE's error is mostly that of NH₃ and two alkanes, which it binds too weakly or not at all. In rev-vdW-DF2, 7 differences between them of over 0.2 eV (0.61 on average) were 25% off, and 100% had the right sign. So rev-vdW-DF2 missed our pass mark (0.2 eV and 25%, with differences under 50% off and 85% right in sign). Trends between faces are barely tested. No measured case had a halogen, a precursor or a large ligand, or was on Mo or a compound.", "A random 75 early fragments were searched again, about three times as hard and from another seed. In rev-vdW-DF2 that found a state over 0.1 eV lower (3% of a mean formation energy) in 6 of them, by at most 0.8 eV. The larger ones among them had had about 50 to 65 starts on PET-MAD, where later ones have 112."], "first_starts_that_became_something_else_on_PET-MAD": {"CH2C(CH2)CHO* + H*": 7}, "formation_energy_eV": {"reaction": "4 CH4(g) + H2O(g) → CH2C(CH2)CH2O* + 6 H2(g)", "rev-vdW-DF2": 2.65, "r²SCAN+rVV10": 2.85, "optB88-vdW": 2.78, "RPBE": 4.9, "range": "2.25 eV, 68% of their mean size (0.20 eV without RPBE)", "signs": "agree"}, "in_rev-vdW-DF2": {"bonded": "C to 3 Ru (×2); C to 1 Ru; O to 2 Ru", "bonds_to_the_slab_Å": {"C1–Ru(s)": [2.36, 2.41, 2.44], "C4–Ru(s)": [2.1], "C5–Ru(s)": [2.35, 2.41, 2.44], "O11–Ru(s)": [2.14, 2.14]}, "own_bonds_Å": {"C1–C4": 1.46, "C4–C5": 1.46, "C4–C8": 1.52, "C8–O11": 1.44}, "bader_charge_e": -0.92, "bader_charges_e": {"C1": -0.26, "C4": -0.1, "C5": -0.26, "C8": 0.5, "O11": -0.98}, "work_function_eV": {"clean": 5.3, "with_it": 4.42}, "d_band_centre_of_the_bonded_atoms_when_clean_eV": -1.46, "largest_move_of_a_slab_atom_Å": 0.06, "wavenumbers_cm-1": "113 143 187 251 280 287 347 392 409 485 596 607 644 786 896 914 950 984 1007 1017 1175 1214 1257 1301 1320 1330 1423 2621 2626 2862 2863 2909 2953", "poses_and_their_eV_above_it_on_the_structures_mesh": [["C to 3 Ru (×2); C to 1 Ru; O to 2 Ru", 0.0], ["C to 3 Ru (×2); C to 1 Ru; O to 2 Ru", 0.04], ["C to 1 Ru (×3); O to 2 Ru", 0.18], ["C to 1 Ru (×2); C to 3 Ru; O to 1 Ru", 0.33], ["C to 1 Ru (×3); O to 1 Ru", 0.42]], "structure_Å": "C1 0.00 0.00 1.82; H2 -0.05 -1.02 2.26; H3 -0.95 0.57 2.07; C4 1.24 0.73 2.07; C5 1.25 2.17 1.82; H6 0.29 2.70 2.07; H7 2.10 2.72 2.26; C8 2.44 0.04 2.69; H9 3.00 0.75 3.32; H10 2.11 -0.80 3.32; O11 3.37 -0.50 1.72; Ru(s) 1.28 0.71 -0.03; Ru(s) -0.10 -1.65 0.03; Ru(s) -1.47 0.68 0.03; Ru(s) -0.07 3.11 0.03; Ru(s) 2.64 3.09 0.03; Ru(s) 2.68 -1.61 0.03; Ru(s) 3.99 0.66 0.03"}, "run_times": ["a search for a fragment's poses with the learned potential PET-MAD (75 atoms): 198 s on 16 vCPUs (AMD EPYC).", "relaxations with a learned potential, and not DFT (75 atoms): 13 s on one shared H100.", "rev-vdW-DF2 relaxation of a slab, 6 runs (64 to 75 atoms): 29 to 104 s each on 16 vCPUs (AMD EPYC).", "rev-vdW-DF2 single point on a slab, with a search for lower electronic states, 3 runs (64 to 75 atoms): 16 to 310 s each on 16 vCPUs (AMD EPYC).", "r²SCAN+rVV10 single point on a slab, with a search for lower electronic states, 2 runs (64 to 75 atoms): 129 to 130 s each on 16 vCPUs (AMD EPYC).", "optB88-vdW single point on a slab, with a search for lower electronic states, 2 runs (64 to 75 atoms): 32 to 45 s each on 16 vCPUs (AMD EPYC).", "RPBE single point on a slab, with a search for lower electronic states, 2 runs (64 to 75 atoms): 24 to 51 s each on 16 vCPUs (AMD EPYC).", "rev-vdW-DF2 force constants of an adsorbate by finite differences in the DFT code, 2 runs (75 atoms): 289 to 421 s each on 16 vCPUs (AMD EPYC)."]}